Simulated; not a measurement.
{"formula": "Sc6Fe2Co", "space_group": "Immm", "property": "relaxed structure and formation energy", "method": {"name": "r²SCAN", "program": "dft", "known_error": "On magnetic metals in our tests, it missed measured formation enthalpies by 0.08 eV per atom and volumes by 2% on average. Its competing phases and elements may have used any of our builds. Put on one zero, their energies agreed within 0.13 meV per atom in nine of ten, but about one magnetic run in fifty ended in another state."}, "notes": ["A learned potential took the relaxation's first steps, and DFT finished it. No distortion of lower symmetry was looked for, except any that an order of spins or orbitals brings, so the crystal may be unstable against one.", "The hull is built from a list of measured and predicted phases of these elements, in the same method. Most of those were relaxed by a learned potential and then loosely by DFT, which in a few left the potential's cell as it was.", "In our tests the cohesive energies of 22 transition metals missed by 0.4 eV per atom on average, and a compound carries its elements' errors in proportion.", "The states at the Fermi level are averaged over about 0.1 eV.", "A label such as Sc1 counts that element's sites, in the structure's order.", "The formation energy is relative to hcp Sc (ferromagnetic in r²SCAN, unlike the real metal; the moments lower that metal by about 40 meV per Sc atom), ferromagnetic bcc Fe and ferromagnetic fcc Co (lower in r²SCAN than its usual form).", "Our list of phases has no other structure of this formula, so none was compared.", "r²SCAN puts the magnetic metals Cr, Fe and Co too low in energy beside many of their compounds, so one that has been made can seem unstable, most of all where that element is among its competing phases. In our tests, the formation energies of CoSb, Co₂P, Zr₂Co, HfCo₂, FeGe, FeSi and Cr₃Si lay about 0.1 to 0.2 eV per atom above measured ones, but those of Pt's alloys with Cr or Fe (CrPt₃, FePt, FePt₃ and Fe₃Pt) lay about as far below.", "r²SCAN can give a metal moments that are too large, or that the real one lacks, and can choose the wrong order."], "structure": {"cell": {"a": 8.789, "b": 8.751, "c": 9.061}, "sites": [["Sc", "8l", 0, 0.1738, 0.2113], ["Sc", "8m", 0.3271, 0, 0.2552], ["Sc", "8n", 0.312, 0.2659, 0], ["Fe", "4e", 0.1333, 0, 0], ["Fe", "4g", 0, 0.3774, 0], ["Co", "2b", 0, 0.5, 0.5], ["Co", "2c", 0.5, 0.5, 0]], "relaxed_in": "r²SCAN", "before_relaxation": {"source": "a calculated one from the Alexandria database", "space_group": "Immm", "cell": {"a": 8.644, "b": 8.775, "c": 8.816}, "sites": [["Sc", "8l", 0, 0.1693, 0.1926], ["Sc", "8m", 0.3262, 0, 0.2525], ["Sc", "8n", 0.309, 0.2674, 0], ["Fe", "4e", 0.1652, 0, 0], ["Fe", "4g", 0, 0.3815, 0], ["Co", "2b", 0, 0.5, 0.5], ["Co", "2c", 0.5, 0.5, 0]]}}, "values": {"formation_energy_eV_per_atom": -0.021, "energy_above_hull_meV_per_atom": 112, "cohesive_energy_eV_per_atom": 4.27, "band_gap_eV": 0.0, "states_at_fermi_level_per_eV_per_atom": 0.75, "unenhanced_sommerfeld_coefficient_mJ_per_K2_per_mol_of_atoms": 1.76, "density_g_per_cm3": 4.2, "volume_Å3_per_atom": 19.36, "magnetic_order": "ferrimagnetic", "kind_of_order_is_decided_in_this_method": true, "net_moment_μB_per_formula_unit": 3.38, "dimensions_of_bonding": 3, "is_polar": false, "nearest_neighbours_Å": {"Fe–Fe": 2.15, "Sc–Fe": 2.62, "Sc–Co": 2.63}, "neighbours": {"Sc1": "3 Fe (1 at 2.62 and 2 at 2.71 Å), 1 Co at 3.03 Å and 9 Sc at 3.04 to 3.44 Å", "Sc2": "1 Co at 2.77 Å, 3 Fe (1 at 2.87 and 2 at 2.89 Å) and 9 Sc at 3.04 to 3.28 Å", "Sc3": "2 Co at 2.63 and 2.85 Å, 2 Fe at 2.81 and 2.91 Å and 9 Sc at 3.14 to 3.44 Å", "Fe1": "1 Fe at 2.34 Å, 8 Sc (4 at 2.71, 2 at 2.81 and 2 at 2.87 Å) and 1 Co at 3.22 Å", "Fe2": "1 Fe at 2.15 Å and 8 Sc (2 at 2.62, 4 at 2.89 and 2 at 2.91 Å)", "Co1": "8 Sc (4 at 2.77 and 4 at 2.85 Å) and 2 Fe at 3.22 Å", "Co2": "8 Sc (4 at 2.63 and 4 at 3.03 Å)"}, "lowest_mixture_of_other_formulas": [{"formula": "Sc", "share_of_atoms": 0.481}, {"formula": "Sc2Fe3Co", "space_group": "R-3m", "share_of_atoms": 0.444, "formation_energy_eV_per_atom": -0.25, "structure_is_from": "Alexandria"}, {"formula": "ScCo", "space_group": "Pm-3m", "share_of_atoms": 0.074, "formation_energy_eV_per_atom": -0.295, "structure_is_from": "the Materials Project"}], "energy_above_that_mixture_meV_per_atom": 112}, "run_times": {"relaxation_and_ground_state": ["The learned potential PET-OMat, first guess at the structure, which DFT may not use (18 atoms): 6 s on 4 vCPUs (AMD EPYC).", "r²SCAN single point (18 atoms, 3×3×3 k-mesh, spin-polarised): 12 min on 4 vCPUs (Intel Xeon).", "r²SCAN single point (18 atoms, 108 k-points, spin-polarised, light settings): 4.8 min on 16 vCPUs (Intel Xeon).", "r²SCAN relaxation, 3 runs (spin-polarised): from 62 s (18 atoms, 108 k-points, 8 steps) to 3.3 min (36 atoms, 54 k-points, 6 steps) on 16 vCPUs (Intel Xeon), summing to 6.0 min.", "r²SCAN single point (18 atoms, 5×5×5 k-mesh, light settings): 42 s on 4 vCPUs (Intel Xeon).", "r²SCAN single point, 41 runs (spin-polarised): from 10 s (18 atoms, 5×5×5 k-mesh, light settings) to 6.0 min (36 atoms, 96 k-points, light settings) on 16 vCPUs, summing to 47 min.", "r²SCAN single point with band energies (18 atoms, 256 k-points, bands at 153 k-points, spin-polarised): 1.9 min on 16 vCPUs (Intel Xeon).", "Together these used 17 vCPU-hours."]}}